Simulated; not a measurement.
{"formula": "C9H8Br2O", "space_group": "P2_1/c", "property": "effective masses", "method": {"name": "r²SCAN+rVV10 without spin–orbit coupling or phonons, as the bare bands' conductivity masses, averaged over each edge's carriers at 300 K", "program": "The DFT code and BoltzTraP2 26.3.1"}, "notes": ["A carrier's mass is the harmonic mean over directions.", "The distance to the next band is the least at one k-point, among the states within 0.1 eV of the edge.", "Values are capped at 50 mₑ. A heavier mass is only rough, and the interpolation's noise can make it far too light.", "Coordinates of k are in the reciprocal axes of the conventional cell.", "The remaining notes are on the crystal's structure and ground state.", "In a crystal of molecules, the gap in r²SCAN+rVV10 was typically 35 to 45% narrower than by G₀W₀ in our tests."], "structure": {"cell": {"a": 9.433, "b": 4.771, "c": 19.826, "beta": 95.39}, "sites": [["C", "4e", 0.0369, 0.0547, 0.4051], ["C", "4e", 0.105, 0.0084, 0.3383], ["C", "4e", 0.1572, 0.1704, 0.4542], ["C", "4e", 0.2214, 0.2254, 0.3419], ["C", "4e", 0.2526, 0.1847, 0.9085], ["C", "4e", 0.2943, 0.17, 0.79], ["C", "4e", 0.3598, 0.5099, 0.4249], ["C", "4e", 0.4018, 0.5261, 0.3054], ["C", "4e", 0.4336, 0.6099, 0.3723], ["H", "4e", -0.0154, 0.6307, 0.9225], ["H", "4e", -0.0039, 0.1657, 0.7425], ["H", "4e", 0.1217, 0.1941, 0.9935], ["H", "4e", 0.1533, 0.7017, 0.8422], ["H", "4e", 0.213, -0.0072, 0.48], ["H", "4e", 0.2677, 0.2361, 0.738], ["H", "4e", 0.3852, 0.5818, 0.4765], ["H", "4e", 0.46, 0.6125, 0.2656], ["O", "4e", 0.0114, 0.0213, 0.279], ["Br", "4e", 0.1198, 0.6671, 0.6092], ["Br", "4e", 0.4155, 0.1289, 0.6082]], "relaxed_in": "r²SCAN+rVV10", "starting_structure": "a measured one from the Crystallography Open Database"}, "values": {"electron_mass_mₑ": 5.5, "electron_masses_by_direction_mₑ": {"along b": 3.1, "at 3° from c": 5.0, "at 3° from the normal to the bc plane": 45}, "electron_density_of_states_mass_mₑ": 5.6, "effective_density_of_conduction_states_at_300_K_per_cm3": 3.3e+20, "conduction_bottom_at": "Γ", "distance_to_the_next_conduction_band_eV": 0.0, "hole_mass_mₑ": 4.0, "hole_masses_by_direction_mₑ": {"along b": 1.7, "along a": 6.1, "normal to the ab plane": "over 50"}, "hole_density_of_states_mass_mₑ": 7.2, "effective_density_of_valence_states_at_300_K_per_cm3": 4.8e+20, "valence_top_at": "near k = (0.49, 0.48, 0.07)", "distance_to_the_next_valence_band_eV": 0.0}, "ground_state": {"method": "r²SCAN+rVV10", "program": "dft", "energy_above_hull_meV_per_atom": 174, "magnetic_order": "none"}, "notes_on_the_results": {"notes": ["Holes, whose edge lies at a point near k = (0.49, 0.48, 0.07): 1.72 mₑ along b, 6.14 along a and over 240 normal to the ab plane, with a harmonic mean of 4.02. Their density-of-states mass, with all bands and valleys, is 7.16 mₑ. At the edge's own wavevector, the next band lies 0.01 eV lower. Among the states within 0.1 eV of the edge, that vertical distance falls to zero.", "The remaining notes are on the crystal's structure and ground state.", "Its volume ends 6% smaller than in the measured structure from which it began. The calculation leaves out thermal and zero-point expansion."], "on_the_method": {"known_error": "We have no test on crystals of molecules or on bands as narrow as its electrons' and holes', whose masses depend strongly on the functional, and whose real carriers often hop as small polarons."}}, "run_times": {"this_property": ["r²SCAN+rVV10 single point with band energies, 6 runs (80 atoms, 15 k-points): from 12 s (bands at 2 k-points) to 2.5 min (bands at 320 k-points) on 16 vCPUs (Intel Xeon), summing to 6.9 min.", "BoltzTraP2, band interpolation and Boltzmann transport (80 atoms, 12 bands, 273 irreducible k-points): 3 s on 4 vCPUs (AMD EPYC).", "Together these used 1.8 vCPU-hours."]}}